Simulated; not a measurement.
{"formula": "LaMg4Ir2", "space_group": "P4_2/mnm", "property": "plasma frequency and Fermi velocity", "method": {"name": "r²SCAN", "program": "The DFT code and BoltzTraP2 26.3.1", "known_error": "In our tests on 28 metals, its plasma frequencies missed the measured ones by 13% in the median and were mostly too high, most of all in the magnets Fe and FeSn, at 1.7 and 2.6 times the measured."}, "notes": ["BoltzTraP2 interpolated the bands from 483 irreducible k-points. The sums over the Fermi surface are at 300 K, without spin–orbit coupling. The plasma frequency is Drude's, unscreened. All electrons are taken to have one mean free path λ, which isn't calculated. Correlations that make electrons heavier are left out."], "values": {"plasma_frequency_eV": 3.67, "rms_fermi_velocity_1e5_m_per_s": 5.76, "resistivity_times_mean_free_path_1e-16_ohm_m2": 22.8, "lowest_plasma_frequency_eV": 3.4, "highest_plasma_frequency_eV": 3.79, "resistivity_times_mean_free_path_along_best_axis_1e-16_ohm_m2": 21.3, "resistivity_times_mean_free_path_along_worst_axis_1e-16_ohm_m2": 26.4}, "structure": {"cell": {"a": 8.391, "c": 4.048}, "sites": [["La", "2a", 0, 0, 0], ["Mg", "8i", 0.1626, 0.5995, 0], ["Ir", "4f", 0.3102, 0.3102, 0]], "relaxed_in": "r²SCAN", "starting_structure": "a calculated one from the Alexandria database"}, "ground_state": {"method": "r²SCAN", "program": "dft", "energy_above_hull_meV_per_atom": 43, "magnetic_order": "none"}, "notes_on_the_results": {"notes": ["The plasma frequency is 3.79 eV in the ab plane and 3.40 along c, with a root mean square of 3.67. On their own k-mesh, these sums have 0.32 states per eV and atom at the Fermi level.", "The resistivity times λ is 21.3 × 10⁻¹⁶ Ω m² in the ab plane and 26.4 along c, with a harmonic mean of 22.8."]}, "run_times": {"this_property": ["r²SCAN single point with band energies, 7 runs (14 atoms, 160 k-points): from 9 s (bands at 40 k-points) to 20 s (bands at 483 k-points) on 16 vCPUs, summing to 1.8 min.", "BoltzTraP2, band interpolation and Boltzmann transport, 4 runs (14 atoms, 8 bands): from 4 s (40 irreducible k-points) to 6 s (483 irreducible k-points) on 4 vCPUs (Intel Xeon), summing to 19 s.", "Together these used 31 vCPU-minutes."]}}